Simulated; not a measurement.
{"formula": "Ba2BiZnO5", "space_group": "Cmc2_1", "property": "electric field gradients and quadrupole couplings", "method": {"name": "r²SCAN", "program": "dft", "known_error": "In our tests on 74 crystals, 83 quadrupole couplings of various elements lay typically 10% from the measured ones, and within 25% four times in five, though small ones can be far off."}, "notes": ["The gradients are for atoms at rest. Vzz is the tensor's principal value of largest size. A coupling is the size of eQVzz/h, for the isotope's tabulated quadrupole moment Q (Stone, IAEA, INDC(NDS)-0833, 2021, and for Bi arXiv:2503.19488). A site's number counts its element's sites in the structure's order. The gradients are calculated with harder PAW data than usual, which can change the gradients at elements other than Bi by about a tenth.", "Spin–orbit coupling is left out, which can move the gradients at and beside Bi. In our tests it moved some heavy elements' by next to nothing, and Bi's in Bi₂Se₃ by over half."], "caution": "Some of these results are doubtful; see the notes after them.", "values": {"sites": {"Ba1": {"Vzz_1e21_V_per_m2": -17.0, "asymmetry": 0.17, "isotope": "137Ba", "quadrupole_coupling_size_MHz": 97.2, "highest_NQR_line_MHz": 48.9}, "Ba2": {"Vzz_1e21_V_per_m2": 7.01, "asymmetry": 0.2, "isotope": "137Ba", "quadrupole_coupling_size_MHz": 40.0, "highest_NQR_line_MHz": 20.1}, "Bi": {"Vzz_1e21_V_per_m2": -20.0, "asymmetry": 0.9, "Vzz_axis": "towards a neighbouring O", "isotope": "209Bi", "quadrupole_coupling_size_MHz": 204, "highest_NQR_line_MHz": 31.6}, "Zn": {"Vzz_1e21_V_per_m2": 11.0, "asymmetry": 0.19, "isotope": "67Zn", "quadrupole_coupling_size_MHz": 32.5, "highest_NQR_line_MHz": 9.69}, "O1": {"Vzz_1e21_V_per_m2": -5.76, "asymmetry": 0.17, "isotope": "17O", "quadrupole_coupling_size_MHz": 3.57, "highest_NQR_line_MHz": 1.06}, "O2": {"Vzz_1e21_V_per_m2": 11.5, "asymmetry": 0.28, "isotope": "17O", "quadrupole_coupling_size_MHz": 7.09, "highest_NQR_line_MHz": 2.09}, "O3": {"Vzz_1e21_V_per_m2": 9.17, "asymmetry": 0.14, "isotope": "17O", "quadrupole_coupling_size_MHz": 5.68, "highest_NQR_line_MHz": 1.7}, "O4": {"Vzz_1e21_V_per_m2": 9.06, "asymmetry": 0.19, "isotope": "17O", "quadrupole_coupling_size_MHz": 5.61, "highest_NQR_line_MHz": 1.67}, "O5": {"Vzz_1e21_V_per_m2": 5.98, "asymmetry": 0.11, "isotope": "17O", "quadrupole_coupling_size_MHz": 3.7, "highest_NQR_line_MHz": 1.11}}}, "structure": {"cell": {"a": 3.572, "b": 15.102, "c": 11.089}, "sites": [["Ba", "4a", 0, 0.1012, 0], ["Ba", "4a", 0, 0.1277, 0.3695], ["Bi", "4a", 0, 0.209, 0.6633], ["Zn", "4a", 0, 0.4546, 0.2371], ["O", "4a", 0, 0.0528, 0.6589], ["O", "4a", 0, 0.2865, 0.0349], ["O", "4a", 0, 0.3138, 0.2896], ["O", "4a", 0, 0.35, 0.6823], ["O", "4a", 0, 0.4976, 0.8962]], "relaxed_in": "r²SCAN", "starting_structure": "a calculated one from the Alexandria database"}, "ground_state": {"method": "r²SCAN", "program": "dft", "energy_above_hull_meV_per_atom": 101, "magnetic_order": "none"}, "notes_on_the_results": {"notes": ["By Löwdin's projections, Bi's p orbital along the axis of Vzz holds 0.59 electrons, and the two across it 0.56 each on average. These counts move charge from anions to cations, so they compare only between sites with like neighbours, and to about 0.03 electron. In our tests an imbalance of under 0.2 electron followed the gradient poorly.", "At Ba1, Ba2, Zn, O1, O2, O3, O4 and O5, a coarser mesh of k-points may change the gradient by up to a quarter, or by 0.04 × 10²¹ V/m² where it is small.", "Where the asymmetry is near 1, Vzz's sign and axis say little.", "The remaining notes are on the crystal's structure and ground state.", "By the formula's charges, its Bi has a partly filled s shell, so in the real crystal those ions may split into two valences and open a gap. In our tests BaBiO₃, SrBiO₃ and BiO₂ were metals with one Bi site, but had gaps in lower forms with two."]}, "run_times": {"this_property": ["r²SCAN single point with electric field gradients, 2 runs (18 atoms, 800 eV cutoff): 76 s (432 k-points) and 2.0 min (648 k-points) on 16 vCPUs (AMD EPYC).", "r²SCAN single point (18 atoms, 432 k-points): 46 s on 16 vCPUs (AMD EPYC).", "Together these used 65 vCPU-minutes."]}}